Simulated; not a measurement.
{"formula": "Na2BaMn(PO4)2", "space_group": "P-3m1", "property": "effective masses", "method": {"name": "r²SCAN+U without spin–orbit coupling or phonons, as the bare bands' conductivity masses, averaged over each edge's carriers at 300 K", "program": "The DFT code and BoltzTraP2 26.3.1"}, "notes": ["A carrier's mass is the harmonic mean over directions.", "The distance to the next band is the least at one k-point, among the states within 0.1 eV of the edge.", "The masses are averaged over magnetic domains.", "The moments are held in their order, which a real crystal may have lost at 300 K. Another order, even of nearly the same energy, can halve or double a heavy mass.", "Values are capped at 50 mₑ. A heavier mass is only rough, and the interpolation's noise can make it far too light.", "These masses can depend strongly on the U, and with the same U two codes differed by a quarter in one of our tests. Real carriers in such a crystal may hop as small polarons, which are left out.", "The remaining notes are on the crystal's structure and ground state.", "In our tests on oxides of divalent Mn or Ni, the gap in r²SCAN with a U was mostly too narrow, by up to 1.8 eV.", "r²SCAN+U can choose the wrong magnetic order, or give one to a crystal that really has none."], "caution": "Some of these results are doubtful; see the notes after them.", "structure": {"cell": {"a": 5.415, "c": 7.047}, "sites": [["Na", "2d", "1/3", "2/3", 0.3164], ["Ba", "1a", 0, 0, 0], ["Mn", "1b", 0, 0, 0.5], ["P", "2d", "1/3", "2/3", 0.7681], ["O", "2d", "1/3", "2/3", 0.9846], ["O", "6i", 0.1794, 0.8206, 0.6898]], "relaxed_in": "r²SCAN+U (U = 1.7 eV on Mn)", "starting_structure": "a calculated one from the Open Quantum Materials Database"}, "values": {"electron_mass_mₑ": 0.53, "electron_masses_by_direction_mₑ": {"in the ab plane": 0.54, "along c": 0.5}, "electron_density_of_states_mass_mₑ": 0.52, "effective_density_of_conduction_states_at_300_K_per_cm3": 9.3e+18, "distance_to_the_next_conduction_band_of_its_spin_eV": 0.64, "hole_mass_mₑ": 5.8, "hole_masses_by_direction_mₑ": {"in the ab plane": 4.0, "along c": "over 50"}, "hole_density_of_states_mass_mₑ": 9.7, "effective_density_of_valence_states_at_300_K_per_cm3": 7.6e+20, "distance_to_the_next_valence_band_of_its_spin_eV": 0.04}, "ground_state": {"method": "r²SCAN+U", "program": "dft", "energy_above_hull_meV_per_atom": 2, "magnetic_order": "antiferromagnetic"}, "notes_on_the_results": {"notes": ["Holes: 3.96 mₑ in the ab plane and 94 along c, with a harmonic mean of 5.82. Their density-of-states mass, with all bands and valleys, is 9.74 mₑ. At the edge's own wavevector, the next band of its spin lies 0.23 eV lower. Among the states within 0.1 eV of the edge, that vertical distance falls to about 0.04 eV.", "The magnetic cell is twice as large as the crystal's primitive cell. That folds the bands, so the next band can be the same one, brought from another wavevector."], "on_the_method": {"known_error": "We have no test on magnets or on bands as narrow as its holes', whose masses depend strongly on the functional and the U, and whose real carriers often hop as small polarons."}}, "run_times": {"this_property": ["r²SCAN+U single point with band energies, 5 runs (28 atoms, 144 k-points, spin-polarised): from 38 s (bands at 50 k-points) to 1.7 min (bands at 320 k-points) on 16 vCPUs (AMD EPYC), summing to 6.3 min.", "BoltzTraP2, band interpolation and Boltzmann transport (28 atoms, 6 bands, 565 irreducible k-points): 5 s on 4 vCPUs (AMD EPYC).", "Together these used 1.7 vCPU-hours."]}}